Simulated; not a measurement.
{"formula": "Zr5Ru", "space_group": "P4/mmm", "property": "orbital make-up of the electronic states", "method": {"name": "r²SCAN, with Löwdin's projections of the states", "program": "our DFT code", "known_error": "In our tests on 61 crystals, our DFT code and VASP agreed within 0.05 eV on a centre and 1 point on a share nine times in ten, but another choice of orbitals often changes a share by 10 to 60% of itself, and typically moves a centre by 0.1 eV, or by 0.3 for an early metal's d and 0.7 for a metal's p."}, "notes": ["Our DFT code projects the states on free atoms' orbitals, made orthogonal by Löwdin's method, and our own script averages over energy, so counts and shares are approximate.", "A shell's centre is the mean energy of the middle 80% of its filled states, over all its element's atoms, and its marks are the means around their 10% and 90% points. Its count includes its share of the bonds, so a formally empty shell has one too.", "Energies are from the Fermi level, and states are counted down to −12 eV, or −17 for Zr 4d. A shell may have gaps between its marks, so its centre is a mean and needn't be a level. Weight in a distant band can pull a mark far out, and the centre too.", "Densities of states are of both spins, and are converged to about 5%, except beside narrow peaks and in dips. Those at the Fermi level are averaged over about 0.1 eV, so beside a steep edge they take in its tail.", "The rest of the states lies in shells that aren't named, such as most elements' outer s, or in no orbital, as between the atoms. Most metals' empty p shells aren't projected on, so their neighbours' counts and shares take in part of that weight."], "values": {"filled_shells": {"Zr 4d": {"electrons_per_atom": 3.1, "centre_eV": -1.53, "lower_mark_eV": -3.2, "upper_mark_eV": -0.3}, "Ru 4d": {"electrons_per_atom": 7.4, "centre_eV": -2.61, "lower_mark_eV": -3.8, "upper_mark_eV": -1.2}}, "states_at_the_fermi_level_per_eV_per_atom": 0.94, "mean_states_per_eV_per_atom_in_ranges_from_the_fermi_level": {"−1.5 to 0 eV": 1.1, "−0.3 to 0 eV": 1.04, "0 to 0.3 eV": 1.01, "0 to 1.5 eV": 1.02}, "shares_at_the_fermi_level_percent": {"Zr 4d": 77, "Ru 4d": 7, "the rest": 16}, "states_at_the_fermi_level_per_eV_per_atom_of_its_element": {"Zr 4d": 0.87, "Ru 4d": 0.41}}, "structure": {"cell": {"a": 3.266, "c": 11.952}, "sites": [["Zr", "1a", 0, 0, 0], ["Zr", "2g", 0, 0, 0.3646], ["Zr", "2h", 0.5, 0.5, 0.1856], ["Ru", "1d", 0.5, 0.5, 0.5]], "relaxed_in": "r²SCAN", "starting_structure": "a calculated one from the Alexandria database"}, "ground_state": {"method": "r²SCAN", "program": "our DFT code", "energy_above_hull_meV_per_atom": 45, "magnetic_order": "none"}, "notes_on_the_results": {"notes": ["Within 1.5 eV of the Fermi level the density of states, per eV and atom and averaged over about 0.1 eV, is highest (1.33) at −0.65 eV. Within 1.5 eV of the Fermi level it is lowest (0.81) at +1.05 eV."]}, "run_times": {"this_property": ["Our DFT code, r²SCAN single point with density of states (6 atoms, 363 k-points, 2,400-point k-mesh for the density of states): 25 s on 4 vCPUs (AMD EPYC)."]}}